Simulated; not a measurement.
{"formula": "Lu5GaS9", "space_group": "P-1", "property": "point defect", "of": {"defect": "F on S's site", "site": ["S", "2i", 0.0869, 0.9819, 0.8147]}, "method": {"name": "r²SCAN supercell at one k-point, searched from several starting structures in PBEsol, corrected for its size, and set against HSE06's band edges", "program": "VASP 6.6.1, with our DFT code for the band edges and the permittivity, and pydefect 0.10.1 for the correction"}, "notes": ["The remaining notes are on the crystal's structure and ground state.", "The gap in r²SCAN is typically 20 to 30% too narrow, by our tests."], "caution": "Some of these results are doubtful; see the notes after them.", "structure": {"cell": {"a": 7.745, "b": 10.045, "c": 10.147, "alpha": 106.29, "beta": 100.27, "gamma": 101.86}, "sites": [["Lu", "2i", 0.0358, 0.1891, 0.4565], ["Lu", "2i", 0.1375, 0.8537, 0.2227], ["Lu", "2i", 0.2486, 0.4896, 0.0101], ["Lu", "2i", 0.3097, 0.8218, 0.8782], ["Lu", "2i", 0.361, 0.1575, 0.7668], ["Ga", "2i", 0.3772, 0.5978, 0.4747], ["S", "2i", 0.0484, 0.6678, 0.9572], ["S", "2i", 0.0869, 0.9819, 0.8147], ["S", "2i", 0.1396, 0.3217, 0.7359], ["S", "2i", 0.1884, 0.6634, 0.6097], ["S", "2i", 0.2324, 0.0038, 0.4942], ["S", "2i", 0.3258, 0.3508, 0.3996], ["S", "2i", 0.3493, 0.6766, 0.2794], ["S", "2i", 0.418, 0.9923, 0.1545], ["S", "2i", 0.4801, 0.3338, 0.0393]], "relaxed_in": "r²SCAN", "starting_structure": "a measured one from the Crystallography Open Database"}, "values": {"host_band_gap_eV": 2.76, "stable_charges": [1, 0], "transition_levels": [{"charges": "+1/0", "above_valence_band_eV": 2.71, "below_conduction_band_eV": 0.05, "kind": "shallow donor"}], "formation_energy_with_fermi_level_at_valence_band_top_eV": {"+1": -0.28, "0": 2.43}, "formation_energy_with_fermi_level_in_mid_gap_eV": 1.1, "growth_for_these_energies": {"favours_the_defect": "most", "chemical_potentials_from_elements_at_0_K_eV": {"F": -4.43, "S": -0.97}, "in_equilibrium_with": ["solid Lu₂S₃ (structure by analogy)", "solid GaS from the Materials Project", "solid LuSF from our own calculations"]}}, "ground_state": {"method": "r²SCAN", "program": "our DFT code", "energy_above_hull_meV_per_atom": 0, "magnetic_order": "none"}, "notes_on_the_results": {"notes": ["Charges from +1 to −1 were calculated, in a supercell of 60 atoms whose images lie 11.4 Å apart. There, at one mean-value k-point, away from Γ, VASP relaxed 13 defect structures with PBEsol, and then, with r²SCAN, the best at each charge that the defect held. A relaxation stops, often at its first step in the second functional, once it is predicted to gain under 4 meV more in the first or 8 meV in the second, and that gain is counted. One that runs out of steps may have up to 50 meV left. The size correction (after Kumagai and Oba) uses a static permittivity of 12.2 to 13.5 by axis. Of three sites it is on the one that is lowest at a charge of +1, by 0.02 and 0.14 eV in PBEsol. Its other charges were started only there, and on another site its levels may differ. Of the nine sites that S has, only three were calculated.", "Aligned by the mean electrostatic potential, HSE06's valence-band top lies 0.39 eV below r²SCAN's, and its conduction-band bottom 0.20 eV above r²SCAN's, whose gap is 2.17 eV with the supercell's settings. Unless it is said below, a deep level stays put while those edges move, so its depth changes by that edge's shift.", "The level (+1/0) is shallow: no deeper state of its electron was found by a search that began in PBEsol, and a hydrogen-like model with a calculated band mass of 0.58 free-electron masses binds it by roughly 0.047 eV.", "At a charge of +1, it has 3 Lu at 2.32 to 2.42 Å, where S had 4 Lu at 2.68 to 2.70 Å (of which 1 Lu is now 3.60 Å away), and lies 0.7 Å off the site.", "At a charge of −1 the extra electrons spread widely from each of the search's usual starting structures that settled in PBEsol, whose conduction band lies too low. So four distorted starting structures were relaxed again at a k-point where that band lies 0.25 eV higher. None gave a settled structure with those electrons localised in the gap. A DX centre isn't ruled out.", "F₂ is taken as no richer than at 1000 K and 1 bar, and all else is at 0 K. With the Fermi level less than 0.28 eV above the valence-band top its energy is below zero, so it would form until it had pushed the Fermi level back.", "Only the nearest neighbours are listed, so longer bonds may be left out. HSE06 often makes so wide a gap too narrow, by a few tenths of an eV or, in the widest, by over 2 eV, so levels may lie further from one edge or both than is given, and one just inside the true gap may be missed. The edges' error also passes into the formation energies of charged states, and of those with a shallow or localised carrier."], "on_the_method": {"known_error": "Twenty donors' levels were 0.15 eV from measured ones on average, but the seven deeper than 0.1 eV were 0.4 off and the worst 1.4; formation energies were 0.5 eV off for Schottky and Frenkel pairs, nearly all in halides, and a like calculation of neutral oxygen vacancies was 0.8 eV off."}}, "run_times": {"this_property": ["Our DFT code, r²SCAN single point (30 atoms, 12 k-points): 46 s on 4 vCPUs (Intel Xeon).", "Our DFT code, HSE06 single point (30 atoms, 12 k-points): 3.4 min on 32 vCPUs (Intel Xeon).", "Our DFT code, r²SCAN single point with band energies (30 atoms, 36 k-points, bands at 4 k-points): 12 s on 16 vCPUs (AMD EPYC).", "Our DFT code, r²SCAN DFPT Γ-point phonons, permittivity and Born charges with their ground state (30 atoms, 36 k-points, further k-points of its own for the field's response): 5.4 min on 16 vCPUs (AMD EPYC).", "pydefect, finite-size charge corrections, 11 runs: 2 to 3 s each on 4 vCPUs, summing to 26 s.", "Its runs, timed or not, include those on the perfect crystal, and any on an element, but not those behind its hull of competing phases."]}}